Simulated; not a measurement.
{"step": "CH3OH* → CH3* + OH*", "covered_by": "CH2CHCH2*, 3 in the cell, or 2.8 a nm²", "face": "Rh(211)", "about": "Part of a network of reactions for the thermal atomic layer deposition of Rh on itself. The slab was cut from the crystal at rev-vdW-DF2's lattice (a = 3.811 Å), and is 8.4 Å thick, with its lowest 50% of atoms held. It has (111) terraces three atoms wide, between (100) steps. In rev-vdW-DF2's tests of this slab with Cl, CO and an adatom, a finer k-mesh than the energies' moved an energy of adsorption by up to 0.02 eV (1.3%), a wider cell (where the site was the same) by 0.006 eV (0.4%), and more held layers by 0.03 eV (1.7%), where the percentages are of those energies' mean size. The clean slab has no moment in rev-vdW-DF2, but r²SCAN+rVV10 has a magnetic state that is 2 meV an atom lower, which isn't used.", "method": "Plane-wave PAW DFT in our DFT code. rev-vdW-DF2 made the structures and vibrations, from starts that learned potentials proposed, and r²SCAN+rVV10, optB88-vdW and RPBE are single points on those structures. optB88-vdW is close kin to rev-vdW-DF2, so their agreement shows little. RPBE has no dispersion, so it binds large fragments too weakly, to the slab and to each other. A star marks what is adsorbed. Energies are electronic, with no zero-point energy unless they say so. PET-MAD ran with D3 dispersion. The slab is Rh72, with its lowest 36 atoms held, in a cell of 1.07 nm² by 25 Å, with a dipole correction. Its k-mesh is 2×2 shifted for structures and 3×3 for energies, which are extrapolated from a Gaussian smearing of 0.2 eV. Each energy had a search for lower electronic states. rev-vdW-DF2's also tested for a magnet, and the other methods have spin only where it found one. In a bond or a structure the slab's atoms are marked (s) and the layer's (l), and z is from the slab's highest atom under the layer alone. Atoms count as bonded within 1.22 times the sum of their covalent radii plus 0.1 Å, and hollows of different stacking aren't told apart. Wavenumbers are with the slab held still, so by the reduced mass the stretch of a bond to one of its atoms is too low, by up to about half where that atom is much the lighter. The layer is held still too, so the stretch of a heavy atom's bond to one of its light atoms can be several times too low. The layer's copies are spectators, and whatever the equation names is added to them. Every structure has that same count, which stay whole on the slab but are arranged anew, and its energy is taken against the layer alone, as its own search arranged it, which needn't be the lowest way. What is added can squeeze the spectators into the rest of a small cell, which can cost more than on a wide face at this coverage. Only a metal atom that is added, bare or in a complex, may bond to spectators, and not if one of its ligands is their like. Any other bond to one counts as another species, and so as another step. Whether such a layer would form, or last at a process's temperature, isn't tested here. Each reactant and product is at its lowest found, in a cell of its own with the whole layer.", "the_layer_alone_in_rev-vdW-DF2": {"copies_by_their_bonds": {"C to 1 Rh (×3)": 3}}, "search": "The learned potential PET-MAD began 18 scans and 40 guesses with the bonds half made, tried tops in 112 further arrangements of the spectators, and refined the lowest. DFT tried 3 of its lowest paths, and a lower one may exist. Moves between sites, of the spectators too, are taken to be faster than the step.", "known_errors": ["Against 15 barriers of small molecules on Ru, Rh, Ir and NiAl, derived from measurements (three are those of functionals that match molecular beams, one of them RPBE), the mean absolute error was 0.41 eV (46% of the mean size) in rev-vdW-DF2, 0.50 (55%) in r²SCAN+rVV10, 0.35 (39%) in optB88-vdW and 0.16 (18%) in RPBE. On average rev-vdW-DF2 put the 7 from the gas 0.56 eV (77%) too low, the 5 splittings on the surface 0.29 eV (31%) too low and the 3 recombinations 0.28 eV (22%) too high. In rev-vdW-DF2, 29 differences between them of over 0.2 eV (0.87 on average) were 58% off, and 86% had the right sign. So rev-vdW-DF2 missed our pass mark (0.2 eV and 25%, with differences under 50% off and 85% right in sign). RPBE met it. Trends between faces are barely tested. No measured case had a halogen, a precursor or a large ligand, or was on Mo or a silicide.", "That check is of clean faces. Among spectators only two values were checked, water's binding among O on Ru and CO's barrier to burning among O on Rh (with 0.44 of a layer, against the measured 0.5), and the mean absolute error was 0.18 eV (20% of the mean size) in rev-vdW-DF2, 0.33 (37%) in r²SCAN+rVV10, 0.18 (21%) in optB88-vdW and 0.27 (30%) in RPBE. These are too few for a pass.", "A lower arrangement may exist. A fragment that is no step's reactant has seldom had such a start.", "Of 161 random states and tops on covered faces, a search twice as long from another seed found one lower by over 0.1 eV for 29 (18%), by 1.12 eV at most, and only a higher one for 25. It found one for 1 of the 2 that had none.", "In 14 random cases with no spin in the narrower cells, VASP's r²SCAN+rVV10 gave the saddles' heights over their two ends within 0.008 eV of this program's on average (1.0% of their mean size), and 0.04 eV at worst."], "outcome": "The top is a saddle that was converged on DFT's forces, with a negative curvature along its mode. DFT relaxations from its two sides gave the structures before and after it. Those could stop at 0.05 eV/Å, so either may be a shelf and no true minimum.", "top_above_the_reactants_eV": {"covered": {"rev-vdW-DF2": 1.74, "r²SCAN+rVV10": 1.85, "optB88-vdW": 1.71, "RPBE": 1.94, "range": "0.23 eV, 13% of their mean size (0.14 eV without RPBE)"}, "clean": {"rev-vdW-DF2": 1.37, "r²SCAN+rVV10": 1.45, "optB88-vdW": 1.34, "RPBE": 1.6}}, "top_above_the_free_molecule_eV": {"covered": {"rev-vdW-DF2": 1.12, "r²SCAN+rVV10": 1.06, "optB88-vdW": 1.02, "RPBE": 2.16, "range": "1.14 eV, 85% of their mean size (0.10 eV without RPBE)", "signs": "agree"}, "clean": {"rev-vdW-DF2": 0.55, "r²SCAN+rVV10": 0.47, "optB88-vdW": 0.48, "RPBE": 1.39}}, "top_above_the_products_eV": {"covered": {"rev-vdW-DF2": 2.09, "r²SCAN+rVV10": 2.35, "optB88-vdW": 2.05, "RPBE": 1.88, "range": "0.47 eV, 22% of their mean size (0.30 eV without RPBE)"}, "clean": {"rev-vdW-DF2": 2.27, "r²SCAN+rVV10": 2.5, "optB88-vdW": 2.19, "RPBE": 2.39}}, "reaction_energy_eV": {"covered": {"rev-vdW-DF2": -0.36, "r²SCAN+rVV10": -0.5, "optB88-vdW": -0.33, "RPBE": 0.07, "range": "0.57 eV, 181% of their mean size (0.17 eV without RPBE)", "signs": "differ, but only by RPBE's"}, "clean": {"rev-vdW-DF2": -0.9, "r²SCAN+rVV10": -1.05, "optB88-vdW": -0.85, "RPBE": -0.79}}, "rise_of_the_top_from_the_clean_face_eV": {"rev-vdW-DF2": 0.57, "r²SCAN+rVV10": 0.6, "optB88-vdW": 0.54, "RPBE": 0.77, "range": "0.23 eV, 37% of their mean size (0.06 eV without RPBE)", "signs": "agree"}, "rates": {"about": "By transition-state theory, at kT/h over the highest in free energy of the top and the two sides, with no tunnelling, diffusion or count of equivalent paths. Where two fragments meet, a constant is per site, and is to be multiplied by both coverages. The adsorbate's atoms vibrate harmonically on a rigid slab, with imaginary modes and those under 50 cm⁻¹ raised to that, which understates the entropy of what is loosely bound. They leave out the layer's own vibrations and the entropy of its arrangements.", "°C": [200, 300, 400], "forward": {"rev-vdW-DF2_zero_point_change_to_the_top_eV": -0.13, "rev-vdW-DF2_prefactor_over_the_top_at_300_°C_per_s": "5.3e+12", "log10_rate_constant_per_s": {"rev-vdW-DF2": [-4.4, -1.4, 0.8], "r²SCAN+rVV10": [-5.7, -2.4, -0.1], "optB88-vdW": [-4.2, -1.2, 1.0], "RPBE": [-6.6, -3.2, -0.7], "range": [2.4, 2.0, 1.7], "range_without_RPBE": [1.5, 1.2, 1.1]}}, "backward": {"rev-vdW-DF2_zero_point_change_to_the_top_eV": -0.01, "rev-vdW-DF2_prefactor_over_the_top_at_300_°C_per_s": "1.8e+13", "log10_rate_constant_per_s": {"rev-vdW-DF2": [-9.0, -5.1, -2.3], "r²SCAN+rVV10": [-11.8, -7.3, -4.2], "optB88-vdW": [-8.5, -4.6, -1.9], "RPBE": [-6.7, -3.2, -0.7], "range": [5.1, 4.1, 3.5], "range_without_RPBE": [3.3, 2.7, 2.3]}}, "from_the_gas": {"about": "Of an ideal gas that is trapped at every collision, and then either leaves or takes this step, on 15 sites a nm². It assumes a free way to where the path begins, which may be a ready hole in the layer, so the real chance may be orders of magnitude lower.", "collisions_per_site_and_s_at_10_Pa": [14000.0, 13000.0, 12000.0], "log10_chance_per_collision_if_the_way_in_is_free": {"rev-vdW-DF2": [-14.9, -12.8, -11.3], "r²SCAN+rVV10": [-14.3, -12.3, -10.9], "optB88-vdW": [-13.9, -12.0, -10.6], "RPBE": [-26.0, -22.0, -19.1], "range": [12.1, 10.0, 8.5], "range_without_RPBE": [1.0, 0.8, 0.7]}}}, "in_rev-vdW-DF2": {"apart": {"CH3OH*": "O to 1 Rh", "CH3*": "C to 2 Rh; H to 1 Rh", "OH*": "O to 2 Rh"}, "along_the_path": {"before": {"eV_against_the_top_on_the_structures_mesh": -1.42, "parting_C1–O5_Å": 1.45, "bonded": "O to 1 Rh"}, "top": {"eV_against_the_top_on_the_structures_mesh": 0.0, "parting_C1–O5_Å": 2.04, "bonded": "C to 1 Rh; O to 1 Rh"}, "after": {"eV_against_the_top_on_the_structures_mesh": -1.41, "parting_C1–O5_Å": 3.22, "bonded": "C to 1 Rh; O to 1 Rh"}}, "at_the_top": {"bonds_to_the_slab_Å": {"C1–Rh(s)": [2.52], "O5–Rh(s)": [2.09]}, "own_bonds_Å": {"C1–H2": 1.1, "C1–H3": 1.09, "C1–H4": 1.09, "O5–H6": 0.98}, "bader_charge_e": -0.23, "bader_charges_e": {"C1": -0.05, "H2": 0.08, "H3": 0.1, "H4": 0.04, "O5": -0.92, "H6": 0.52}, "work_function_eV": {"the_layer_alone": 4.25, "with_it": 4.21}, "wavenumbers_cm-1": "570i 113 130 160 178 211 323 551 721 822 852 894 1261 1338 2855 3057 3111 3598", "to_the_nearest_spectators_Å": ["H6–H(l) 2.20", "O5–H(l) 2.54", "H4–H(l) 2.64"], "structure_Å": "C1 0.00 0.00 1.40; H2 0.89 -0.37 0.87; H3 -0.98 0.06 0.93; H4 0.14 0.48 2.37; O5 -0.41 -1.97 1.70; H6 0.52 -2.25 1.79; Rh(s) 0.59 1.21 -0.73; Rh(s) -1.06 -2.97 -0.01; H(l) 0.04 -4.27 2.51; H(l) -2.80 -1.62 2.49; H(l) 2.48 1.71 2.52"}}, "notes": ["In RPBE the reactant lies above the free molecule at this structure, so barriers and rates from that state mean little there."], "run_times": ["a search for a fragment's layers with the learned potential PET-MAD (152 atoms): 5,100 s on 16 vCPUs (AMD EPYC).", "anneals by molecular dynamics, and relaxations with a learned potential, and not DFT (96 atoms): 37 s on one shared H100.", "relaxations with a learned potential, and not DFT (96 atoms): 2 s on one shared H100.", "rev-vdW-DF2 relaxation of a slab in our DFT code, 4 runs (96 atoms): 194 to 557 s each on 16 vCPUs (AMD EPYC).", "rev-vdW-DF2 single point on a slab in our DFT code, with a search for lower electronic states, 4 runs (96 to 102 atoms): 27 to 535 s each on 16 vCPUs (AMD EPYC, Intel Xeon).", "a search for a fragment's poses with the learned potential PET-MAD (78 atoms): 266 s on 16 vCPUs (Intel Xeon).", "a search for a step's saddles with the learned potential PET-MAD, 2 runs (78 to 102 atoms): 2,013 to 2,764 s each on 16 vCPUs (AMD EPYC, Intel Xeon).", "a search for a fragment's poses among spectators with the learned potential PET-MAD (102 atoms): 711 s on 16 vCPUs (Intel Xeon).", "rev-vdW-DF2 search for a saddle and its ends in our DFT code, with the learned potential PET-MAD choosing the steps (102 atoms): 1,242 s on 16 vCPUs (AMD EPYC).", "r²SCAN+rVV10 single point on a slab in our DFT code, with a search for lower electronic states, 2 runs (96 to 102 atoms): 484 to 517 s each on 16 vCPUs (Intel Xeon).", "optB88-vdW single point on a slab in our DFT code, with a search for lower electronic states, 2 runs (96 to 102 atoms): 111 to 161 s each on 16 vCPUs (Intel Xeon).", "RPBE single point on a slab in our DFT code, with a search for lower electronic states, 2 runs (96 to 102 atoms): 37 to 71 s each on 16 vCPUs (AMD EPYC, Intel Xeon).", "rev-vdW-DF2 force constants of an adsorbate by finite differences in our DFT code (102 atoms): 552 s on 16 vCPUs (AMD EPYC)."]}